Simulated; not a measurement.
{"formula": "RuPd4Zn5", "space_group": "Pmmm", "property": "magnetic moments under pressure", "method": {"name": "r²SCAN, from cells of slightly less and more volume with the shape and atoms relaxed, at 0 K", "program": "dft", "known_error": "In our tests of r²SCAN on three strongly magnetic metals, the net moment's fall with pressure was within 12% of the measured one in two of them, but three times too small in YFe₂, and in 29 crystals whose d ln m/d ln V was 1 or more, another meta-GGA found no magnetic order in half, and typically differed by a factor of two in the rest."}, "notes": ["The remaining notes are on the crystal's structure and ground state.", "r²SCAN can give a metal moments that are too large, or that the real one lacks, and can choose the wrong order."], "caution": "The crystal's structure or ground state is in some doubt; see the notes after the results.", "structure": {"cell": {"a": 2.907, "b": 6.421, "c": 14.806}, "sites": [["Ru", "2m", 0, 0.2477, 0], ["Pd", "4u", 0, 0.2498, 0.4002], ["Pd", "4u", 0, 0.251, 0.2011], ["Zn", "1d", 0.5, 0, 0.5], ["Zn", "1h", 0.5, 0.5, 0.5], ["Zn", "2s", 0.5, 0, 0.0991], ["Zn", "2s", 0.5, 0, 0.299], ["Zn", "2t", 0.5, 0.5, 0.0975], ["Zn", "2t", 0.5, 0.5, 0.2995]], "relaxed_in": "r²SCAN", "starting_structure": "a calculated one from the Alexandria database"}, "values": {"log_moment_slope_with_log_volume": 1.9, "hydrostatic_bulk_modulus_GPa": 166}, "ground_state": {"method": "r²SCAN", "program": "dft", "energy_above_hull_meV_per_atom": 41, "magnetic_order": "antiferromagnetic"}, "notes_on_the_results": {"notes": ["With 2% less and more volume (steps of 0.02 in ln V), and the shape and atoms relaxed, in the same magnetic order, the pressure changes by +3.50 and −3.15 GPa, which is a bulk modulus of 166 GPa. Each 1% of volume changes a by 0.27%, b by 0.43% and c by 0.30%.", "The integral of the spin density's size, which is 0.10 μB per atom, changes by −3.78% when squeezed and by +3.80% when stretched, so d ln m/d ln V is 1.90.", "The remaining notes are on the crystal's structure and ground state.", "The crystal's relaxation began in space group P4/mmm with 10 atoms in the primitive cell, and didn't keep that symmetry.", "Against the structure on which the magnetic orders were first compared, the lowest one's relaxation strains the crystal by up to 5.5%.", "The ground state leaves out spin–orbit coupling, which is strong on Ru, and can change or remove the moments, and with them the order and any gap."]}, "run_times": {"this_property": ["r²SCAN relaxation in a fixed cell, 8 runs (40 atoms, 156 k-points, spin-polarised): from 77 s (1 step) to 4.9 min (3 steps) on 16 vCPUs, summing to 22 min."]}}